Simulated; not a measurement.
{"formula": "Lu6WO12", "space_group": "R-3", "property": "point defect", "of": {"defect": "O vacancy", "site": ["O", "18f", 0.0301, 0.2209, 0.3981]}, "method": {"name": "HSE06 supercell at one k-point, with the atoms held where r²SCAN left them after a search in PBEsol, and corrected for its size", "program": "VASP 6.6.1, with our DFT code for the band gap and the permittivities, and pydefect 0.10.1 for the correction", "known_error": "Seven anion vacancies' levels were 0.5 eV from measured ones on average."}, "notes": ["The remaining notes are on the crystal's structure and ground state.", "In a wide-gap oxide of Ti, V, Nb, Ta, Mo or W, the gap in r²SCAN is typically 0 to 15% below the measured edge of absorption, by our tests.", "With spin–orbit coupling a gap in r²SCAN is usually too narrow, so it needn't be nearer the real one than the gap without."], "caution": "Some of these results are doubtful; see the notes after them.", "structure": {"cell": {"a": 9.601, "c": 9.118}, "sites": [["Lu", "18f", 0.0395, 0.2535, 0.6422], ["W", "3a", 0, 0, 0], ["O", "18f", 0.0301, 0.2209, 0.3981], ["O", "18f", 0.0338, 0.1836, 0.8852]], "relaxed_in": "r²SCAN", "starting_structure": "a calculated one from the Alexandria database"}, "values": {"stable_charges": null, "transition_levels": null}, "ground_state": {"method": "r²SCAN", "program": "our DFT code", "energy_above_hull_meV_per_atom": 0, "magnetic_order": "none"}, "notes_on_the_results": {"notes": ["Charges from +2 to 0 were calculated, in a supercell of 76 atoms whose images lie 9.6 Å apart. There, at one mean-value k-point, away from Γ, VASP relaxed six defect structures with PBEsol, and then, with r²SCAN, the best at each charge that the defect held. A relaxation stops, often at its first step in the second functional, once it is predicted to gain under 4 meV more in the first or 8 meV in the second, and that gain is counted. One that runs out of steps may have up to 50 meV left. The size correction (after Kumagai and Oba) uses a static permittivity of 18 to 27 by axis. Of two sites it is on the one that is lowest at a charge of +2, by 0.15 eV in PBEsol. Its other charges were started only there, and on another site its levels may differ.", "VASP then ran HSE06 on three of the defect's structures and on the perfect cell, with the atoms held. Those are the states that were stable in r²SCAN or might become so, and the hybrid hasn't tested any other charge. The valence-band top is the perfect cell's highest level, moved by r²SCAN's step from its k-point to the true top, and the gap of 4.3 eV is HSE06's by our DFT code. These values leave out spin–orbit coupling, which narrows the ground state's gap by 0.24 eV.", "Its levels in HSE06 aren't settled, since not every run finished soundly.", "Counting from the valence-band top, the study from r²SCAN's energies, in the same gap, has (+2/+1) at 3.23 eV; (+1/0) not settled.", "These further numbers aren't settled. By HSE06's own states, at +2 and +1, (+2/+1) lies 1.23 eV below the conduction-band bottom."]}, "run_times": {"this_property": ["Our DFT code, r²SCAN single point (19 atoms, 54 k-points): 7 s on 4 vCPUs (AMD EPYC 9R45).", "Our DFT code, HSE06 single point with band energies (19 atoms, 3×3×3 k-mesh, bands at 4 k-points): 88 s on 16 vCPUs (AMD EPYC).", "Our DFT code, r²SCAN single point with band energies (19 atoms, 100 k-points, bands at 4 k-points): 15 s on 4 vCPUs (AMD EPYC).", "Our DFT code, r²SCAN DFPT Γ-point phonons, permittivity and Born charges with their ground state (19 atoms, 54 k-points, further k-points of its own for the field's response): 4.3 min on 4 vCPUs (Intel Xeon Platinum 8488C).", "pydefect, finite-size charge corrections, 8 runs: 2 to 3 s each on 4 vCPUs, summing to 18 s.", "Its runs, timed or not, include those on the perfect crystal, and the semilocal search for the defect's structures."]}}